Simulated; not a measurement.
{"formula": "Ba4CuIr2O9", "space_group": "P1", "property": "orbital make-up of the electronic states", "method": {"name": "r²SCAN+U (U = 3 eV on Cu), with Löwdin's projections of the states", "program": "our DFT code", "known_error": "In our tests on eleven compounds of Cr to Ni, VASP's U, which acts on other orbitals than our DFT code's, gave the d states 1 to 9 points more of the valence edge, in one made the lowest empty state another band's, and moved the d states' centre up by up to 0.4 eV and the anion's p down by up to 0.6 in the five where those were compared, while another choice of orbitals often changes a share by 10 to 60% of itself."}, "notes": ["Our DFT code projects the states on free atoms' orbitals, made orthogonal by Löwdin's method, and our own script averages over energy, so counts and shares are approximate.", "A shell's centre is the mean energy of the middle 80% of its filled states, over all its element's atoms, and its marks are the means around their 10% and 90% points. Its count includes its share of the bonds, so a formally empty shell has one too.", "What a shell has below the lowest energy that is counted, as in the 2s bands of N, O and F, is left out, so its count can be short.", "Energies are from the valence-band top, and states are counted down to −12 eV, or −17 for Ba 5p. A shell may have gaps between its marks, so its centre is a mean and needn't be a level. Weight in a distant band can pull a mark far out, and the centre too.", "The U lowers the filled states of the shell that it acts on and raises the empty ones, so these figures depend on its size.", "The shares of the highest filled and the lowest empty state are means over any states that are degenerate with them. Those within 0.3 eV can differ, since a flatter band nearby can outweigh that state.", "The rest of the states lies in shells that aren't named, such as most elements' outer s, or in no orbital, as between the atoms. Most metals' empty p shells aren't projected on, so their neighbours' counts and shares take in part of that weight.", "The empty d shell of Ba is projected on for the shares, and not for the counts.", "The d shell of Ba is wide enough to take in part of the neighbours' states, so its weight in the filled states can be too high.", "These states are calculated without spin–orbit coupling, which would split Ba 5p and Ir 5d.", "The remaining notes are on the crystal's structure and ground state.", "In our tests on ten oxides and oxychlorides of divalent Cu, the gap in r²SCAN with a U missed measured ones by 0.4 eV on average, and was from 1.0 too narrow to 0.4 too wide.", "r²SCAN+U can choose the wrong magnetic order, or give one to a crystal that really has none.", "Where Cu is beyond divalent, the gap and the moments can be false: r²SCAN with a U gave both to LaCuO₃, whose films are paramagnetic metals (Wang et al., arXiv:2504.07369, 2025)."], "caution": "The crystal's structure or ground state is in some doubt; see the notes after the results.", "structure": {"cell": {"a": 8.138, "b": 10.196, "c": 10.22, "alpha": 60.27, "beta": 89.84, "gamma": 90}, "sites": [["Ba", "1a", 0, 0, 0], ["Ba", "1a", 0.0007, 0.6526, 0.6798], ["Ba", "1a", 0.2467, 0.3001, 0.0134], ["Ba", "1a", 0.2537, 0.0086, 0.659], ["Ba", "1a", 0.2529, 0.6572, 0.3652], ["Ba", "1a", 0.4947, 0.6804, 0.6824], ["Ba", "1a", 0.4992, 0.9682, 0.0308], ["Ba", "1a", 0.504, 0.3178, 0.3292], ["Ba", "1a", 0.7467, 0.6323, 0.3394], ["Ba", "1a", 0.7498, 0.3377, 0.9995], ["Ba", "1a", 0.7493, 0.9942, 0.6964], ["Ba", "1a", 0.9988, 0.3202, 0.3488], ["Cu", "1a", 0.26, 0.6029, 0.0636], ["Cu", "1a", 0.5003, 0.3253, 0.7324], ["Cu", "1a", 0.7404, 0.9331, 0.3992], ["Ir", "1a", 0.0863, 0.9926, 0.3374], ["Ir", "1a", 0.1536, 0.3285, 0.6683], ["Ir", "1a", 0.3943, 0.9911, 0.3383], ["Ir", "1a", 0.6058, 0.6625, 0.0058], ["Ir", "1a", 0.8464, 0.3271, 0.6707], ["Ir", "1a", 0.9139, 0.6662, 1.0019], ["O", "1a", 0.0014, 0.1708, 0.668], ["O", "1a", 0.0403, 0.8322, 0.8459], ["O", "1a", 0.0726, 0.6569, 0.1549], ["O", "1a", 0.0751, 0.5243, 0.9935], ["O", "1a", 0.2389, 0.8331, 0.5115], ["O", "1a", 0.2421, 0.1562, 0.3287], ["O", "1a", 0.2407, 0.9787, 0.184], ["O", "1a", 0.2843, 0.3322, 0.5042], ["O", "1a", 0.313, 0.4728, 0.6791], ["O", "1a", 0.3119, 0.1766, 0.8185], ["O", "1a", 0.4466, 0.5156, 1.0002], ["O", "1a", 0.4491, 0.6463, 0.166], ["O", "1a", 0.4696, 0.8287, 0.8534], ["O", "1a", 0.5291, 0.145, 0.1727], ["O", "1a", 0.552, 0.8315, 0.3545], ["O", "1a", 0.5525, -0.0018, 0.4848], ["O", "1a", 0.6857, 0.4754, 0.6725], ["O", "1a", 0.6896, 0.1798, 0.8278], ["O", "1a", 0.715, 0.3183, 0.5136], ["O", "1a", 0.758, 0.6724, 0.8396], ["O", "1a", 0.7589, 0.8178, 0.018], ["O", "1a", 0.7609, 0.4914, 0.1618], ["O", "1a", 0.9258, -0.0001, 0.4801], ["O", "1a", 0.927, 0.8387, 0.3482], ["O", "1a", 0.9598, 0.1486, 0.1722], ["O", "1a", 0.9993, 0.3314, 0.8314], ["O", "1a", 0.9987, 0.4864, 0.5123]], "relaxed_in": "r²SCAN+U (U = 3 eV on Cu)", "starting_structure": "a guess, made by putting other elements into another crystal's structure, and relaxing or resizing it with learned potentials"}, "values": {"filled_shells": {"Ba 5p": {"electrons_per_atom": 5.9, "centre_eV": -12.07, "lower_mark_eV": -12.6, "upper_mark_eV": -10.6}, "Cu 3d": {"electrons_per_atom": 9.3, "centre_eV": -4.4, "lower_mark_eV": -6.1, "upper_mark_eV": -2.7}, "Ir 5d": {"electrons_per_atom": 6.7, "centre_eV": -3.77, "lower_mark_eV": -6.7, "upper_mark_eV": -0.3}, "O 2p": {"electrons_per_atom": 5.1, "centre_eV": -3.55, "lower_mark_eV": -6.1, "upper_mark_eV": -1.3}}, "shares_within_0.3_eV_of_the_valence_band_top_percent": {"Ir 5d": 48, "O 2p": 45, "Ba 5d": 4, "Cu 3d": 1, "the rest": 3}, "shares_within_0.3_eV_of_the_conduction_band_bottom_percent": {"Ir 5d": 67, "O 2p": 27, "Ba 5d": 4, "the rest": 2}, "shares_of_the_highest_filled_state_percent": {"O 2p": 47, "Ir 5d": 47, "Ba 5d": 3, "Cu 3d": 1, "the rest": 2}, "shares_of_the_lowest_empty_state_percent": {"Ir 5d": 70, "O 2p": 22, "Ba 5d": 5, "the rest": 3}, "other_spins_edge_below_the_valence_band_top_eV": 0.01, "other_spins_edge_above_the_conduction_band_bottom_eV": 0.01, "top_and_bottom_have_opposite_spins": false}, "ground_state": {"method": "r²SCAN+U", "program": "our DFT code", "energy_above_hull_meV_per_atom": 0, "magnetic_order": "ferromagnetic", "kind_of_order_is_decided_in_this_method": false}, "notes_on_the_results": {"notes": ["The highest energy at which Ba 5p holds most of the states is −11.56 eV, and the next band begins 3.95 eV above that.", "The remaining notes are on the crystal's structure and ground state.", "The magnetic order is undecided, since the lowest states are too close to rank with confidence.", "The electrons with a U may settle in several states, and this is the lowest that a search found in this cell.", "The ground state's band edges weren't searched for again with spin–orbit coupling, so its gap with that may be too wide."]}, "run_times": {"this_property": ["Our DFT code, r²SCAN+U single point with density of states, 2 runs (48 atoms, 4×4×4 k-mesh, 7×7×7 k-mesh for the density of states, spin-polarised): 38 to 40 min each on 16 vCPUs (AMD EPYC).", "Of these, the runs added for the analysis of the shells (methods run: r²SCAN+U) used 11 vCPU-hours.", "Of these, the runs added for the analysis of the band edges (methods run: r²SCAN+U) used 10 vCPU-hours.", "A calculation may also rest on runs that weren't added for it."]}}